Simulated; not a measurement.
{"formula": "BaSbF6", "space_group": "C2/m", "property": "orbital make-up of the electronic states", "method": {"name": "r²SCAN, with Löwdin's projections of the states", "program": "our DFT code", "known_error": "In our tests on 61 crystals, our DFT code and VASP agreed within 0.05 eV on a centre and 1 point on a share nine times in ten, but another choice of orbitals often changes a share by 10 to 60% of itself, and typically moves a centre by 0.1 eV, or by 0.3 for an early metal's d and 0.7 for a metal's p."}, "notes": ["Our DFT code projects the states on free atoms' orbitals, made orthogonal by Löwdin's method, and our own script averages over energy, so counts and shares are approximate.", "A shell's centre is the mean energy of the middle 80% of its filled states, over all its element's atoms, and its marks are the means around their 10% and 90% points. Its count includes its share of the bonds, so a formally empty shell has one too.", "What a shell has below the lowest energy that is counted, as in the 2s bands of N, O and F, is left out, so its count can be short.", "Energies are from the valence-band top, and states are counted down to −12 eV, or −17 for Ba 5p and Sb 5s. A shell may have gaps between its marks, so its centre is a mean and needn't be a level. Weight in a distant band can pull a mark far out, and the centre too.", "The shares of the highest filled and the lowest empty state are means over any states that are degenerate with them. Those within 0.3 eV can differ, since a flatter band nearby can outweigh that state.", "The rest of the states lies in shells that aren't named, such as most elements' outer s, or in no orbital, as between the atoms. Most metals' empty p shells aren't projected on, so their neighbours' counts and shares take in part of that weight.", "The empty d shell of Ba is projected on for the shares, and not for the counts.", "The d shell of Ba is wide enough to take in part of the neighbours' states, so its weight in the filled states can be too high.", "These states are calculated without spin–orbit coupling, which would split Ba 5p and Sb 5p.", "The remaining notes are on the crystal's structure and ground state.", "r²SCAN can choose the wrong magnetic order, or give one to a crystal that really has none."], "caution": "The crystal's structure or ground state is in some doubt; see the notes after the results.", "structure": {"cell": {"a": 11.282, "b": 6.553, "c": 6.517, "beta": 125.19}, "sites": [["Ba", "2a", 0, 0, 0], ["Sb", "2d", 0, 0.5, 0.5], ["F", "4i", 0.2805, 0, 0.2466], ["F", "8j", 0.0171, 0.2802, 0.2975]], "relaxed_in": "r²SCAN", "starting_structure": "a calculated one from the Alexandria database"}, "values": {"filled_shells": {"Ba 5p": {"electrons_per_atom": 5.9, "centre_eV": -12.41, "lower_mark_eV": -12.6, "upper_mark_eV": -10.7}, "Sb 5s": {"electrons_per_atom": 1.3, "centre_eV": -6.82, "lower_mark_eV": -10.9, "upper_mark_eV": 0.0}, "Sb 5p": {"electrons_per_atom": 0.9, "centre_eV": -7.07, "lower_mark_eV": -7.4, "upper_mark_eV": -6.3}, "F 2p": {"electrons_per_atom": 5.6, "centre_eV": -5.25, "lower_mark_eV": -7.1, "upper_mark_eV": -4.5}}, "shares_within_0.3_eV_of_the_valence_band_top_percent": {"Sb 5s": 44, "F 2p": 43, "Ba 5d": 5, "the rest": 8}, "shares_within_0.3_eV_of_the_conduction_band_bottom_percent": {"Sb 5s": 44, "F 2p": 42, "Ba 5d": 5, "the rest": 9}, "shares_of_the_highest_filled_state_percent": {"F 2p": 44, "Sb 5s": 43, "the rest": 13}, "shares_of_the_lowest_empty_state_percent": {"Sb 5s": 44, "F 2p": 42, "Ba 5d": 7, "the rest": 7}}, "ground_state": {"method": "r²SCAN", "program": "our DFT code", "energy_above_hull_meV_per_atom": 193, "magnetic_order": "antiferromagnetic"}, "notes_on_the_results": {"notes": ["The highest energy at which Ba 5p holds most of the states is −12.34 eV, and the next band begins 1.75 eV above that.", "The remaining notes are on the crystal's structure and ground state.", "Where a spin is spread over several atoms, as here, the gap in r²SCAN was typically about half of HSE06's in our tests.", "By the formula's charges, its Sb has a partly filled s shell, so in the real crystal those ions may split into two valences, and have no moments. In our tests the lowest forms of BaBiO₃, SrBiO₃ and BiO₂ had two Bi sites and no moments."]}, "run_times": {"this_property": ["Our DFT code, r²SCAN single point with density of states, 2 runs (16 atoms, 108 k-points, 600-point k-mesh for the density of states, spin-polarised): 52 s each on 16 vCPUs (AMD EPYC).", "Of these, the runs added for the analysis of the shells (methods run: r²SCAN) used 14 vCPU-minutes.", "Of these, the runs added for the analysis of the band edges (methods run: r²SCAN) used 14 vCPU-minutes.", "A calculation may also rest on runs that weren't added for it."]}}